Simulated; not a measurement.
{"material": "amorphous SiO₂/largely crystalline HfO₂ with an oxide layer of 75% Al and 25% Ac", "family": "dipole layers between amorphous silica and largely crystalline hafnia", "design": {"dopant": "Ac", "codopant": "Al", "share": 75}, "added_cations_1e14_per_cm2": {"Ac": 1.81, "Al": 5.44}, "method": "Learned potentials made this structure. NEP89 quenched the two films, and PET-MAD relaxed them, and then, with every mass set to 25 u, melted the middle of the stack at 5000 K, held it at 3200 K for 4.5 ps, cooled it to 1400 K in 9 ps and then to 100 K, and relaxed it. r²SCAN at 500 eV (PAW, Γ point, dipole correction) then relaxed it for up to 12 steps, towards 0.12 eV/Å. Atoms tagged 0 stayed where the potentials put them, and those tagged 2 moved as one body. The undoped stacks' and crystalline oxides' values were calculated beforehand in the DFT code, with the same PAW files. A threshold shift is the vacuum step of a blank, which is the same stack with a layer of HfO₂, less this stack's.", "check_against_measurements": "This method missed its check: for six elements, differences between mean shifts were 0.32 V off, where 0.25 was allowed and predicting no change gives 0.44. That supports a large change's direction, and not its size. The other quantities are unchecked. No measured shift was compared for Ac. Measured with Al alone, in other stacks: +40 mV for each 10¹⁴/cm² (Suarez-Segovia et al., IEEE Electron Device Letters), and +0.12 V for 0.56 nm of its oxide (Zheng et al., IEEE Transactions on Electron Devices, 2022).", "limits": "There is no silicon channel, gate metal or fixed charge, and the layer was put at the interface by hand. The potentials have no explicit long-range electrostatics. PET-MAD's energies favour large dipoles more than r²SCAN's do, so it probably exaggerates differences between layers. The slab's free faces can set its gap. The melt's height is fixed by an assumed volume for each oxide, which the added thickness mostly repeats.", "note": "This is one small glass. Its step scatters from glass to glass by 0.6 to 1.2 V, depending on the layer, so only the mean of many is a prediction. A state's shares are as the DFT code divides it among the atoms, and another division would give other shares.", "zero_of_the_shifts": "The blank only adds HfO₂ to HfO₂, which should shift nothing, yet its vacuum step lies 0.26 ± 0.05 V from that of the stack with no layer, for an unknown cause. So the zero of these shifts is unsure by about that much, and those from the blank were mostly more negative than the measured ones. This layer's mean shift is negative from the blank and positive from the stack with no layer, so the calculation doesn't show which way it moves a threshold.", "threshold_shift_of_all_cells_V": {"mean": -0.082, "standard_error": 0.082, "cells": 128, "mean_from_the_stack_with_no_layer": 0.183}, "r2SCAN": {"vacuum_step_hafnia_less_silica_eV": -1.818, "slab_gap_eV": 4.173, "highest_filled_state_shares": {"O": 0.95, "Si": 0.01, "Hf": 0.03, "Al": 0.02, "Ac": 0.0}, "lowest_empty_state_shares": {"O": 0.4, "Si": 0.0, "Hf": 0.6, "Al": 0.0, "Ac": 0.0}, "threshold_shift_V": -0.036, "largest_force_left_eV_per_angstrom": 0.978, "dopants": {"Ac": {"effective_coordination_number": 4.08, "oxygen_bond_angstrom": 2.476, "share_of_its_oxygens_on_Si": 0.7, "share_of_its_oxygens_on_Hf": 0.2}, "Al": {"effective_coordination_number": 3.86, "oxygen_bond_angstrom": 1.768, "share_of_its_oxygens_on_Si": 0.61, "share_of_its_oxygens_on_Hf": 0.33}}, "Si_O_Si_bridges": 40, "oxygens_on_one_Si": 16, "O_O_bonds": 0}, "structure_from_the_learned_potentials": {"cell_angstrom": [10.5, 10.5, 29.0], "elements": "O O O O O O O O O O Si O O Si O Si O Si Si Si O O Si O Si Si O O O O O O O O O Si Si Si Si O O O O Si Si Si Si O O O O O O Si O Si Si Si O Si Si O O O Si O O O O O O O Hf O O Hf O O O Hf Hf O Hf O Hf Hf Hf Hf O Hf O O Hf O O O Hf Hf Hf O O O O O O O O O O O O Hf Hf O Hf Hf O O O Hf O O Hf O O O O O Hf O O O O O O Hf O O Hf O O O O Hf O O O Al O Al Al O Al O O Ac O Al O Al Ac O O O", "tags": "00000010100110011001011100111000000101111111001101010010101110101011111111121122221111221121212211222221111222121122121111112121212212212211222211111111111111111111", "positions_angstrom": [[5.554, 1.892, 6.266], [6.562, 4.452, 5.757], [10.26, 9.547, 7.703], [0.335, 1.472, 8.822], [4.855, 10.169, 7.63], [3.696, 0.195, 5.289], [8.27, 2.389, 11.635], [0.95, 10.071, 5.376], [5.572, 1.274, 15.966], [6.982, 8.707, 7.731], [5.445, 3.518, 6.56], [1.336, 8.622, 16.436], [3.038, 9.583, 10.785], [2.313, 3.588, 6.193], [0.058, 5.784, 7.968], [4.247, 6.336, 9.469], [3.873, 4.128, 12.105], [0.138, 5.9, 6.354], [1.889, 1.726, 8.425], [6.054, 10.005, 11.36], [4.656, 7.613, 8.535], [3.003, 5.623, 8.647], [8.911, 8.159, 14.663], [8.035, 4.289, 10.007], [2.177, 0.62, 5.75], [10.296, 10.442, 9.032], [2.886, 8.294, 14.272], [10.327, 7.464, 14.164], [4.922, 2.375, 13.7], [8.821, 9.131, 5.672], [3.919, 3.954, 6.102], [5.776, 3.847, 8.15], [0.394, 7.495, 6.004], [2.238, 0.575, 7.358], [6.264, 9.827, 5.49], [5.592, 2.654, 15.147], [7.304, 8.705, 6.118], [3.416, 0.671, 10.904], [1.387, 5.915, 9.019], [1.347, 7.922, 12.007], [8.931, 0.325, 9.888], [5.232, 6.644, 13.525], [5.721, 5.564, 9.838], [3.55, 2.759, 12.939], [7.601, 5.665, 6.2], [6.919, 4.729, 8.954], [8.706, 0.849, 11.429], [4.999, 0.723, 11.22], [7.612, 5.646, 7.822], [2.838, 1.535, 12.146], [9.173, 5.46, 5.753], [9.965, 0.53, 12.423], [2.057, 3.175, 7.741], [10.387, 9.056, 6.16], [0.635, 9.725, 10.176], [5.102, 0.3, 6.146], [6.18, 8.05, 13.57], [5.566, 8.991, 8.496], [1.599, 7.5, 9.456], [10.176, 0.415, 14.052], [8.116, 4.014, 11.656], [7.103, 7.134, 5.663], [5.622, 8.73, 12.221], [1.957, 2.213, 5.327], [1.712, 8.633, 10.597], [1.336, 4.87, 5.843], [6.144, 9.435, 9.884], [9.38, 4.523, 12.593], [2.352, 3.172, 13.947], [0.999, 4.989, 10.245], [2.946, 1.52, 9.619], [7.436, 0.011, 11.973], [4.879, 2.784, 18.115], [9.66, 4.085, 17.867], [8.224, 6.839, 19.973], [1.21, 7.168, 22.178], [8.028, 9.563, 19.694], [5.865, 9.078, 14.747], [8.21, 5.802, 23.654], [9.96, 4.503, 23.283], [4.713, 1.919, 22.181], [4.713, 5.799, 23.65], [9.899, 5.486, 19.566], [8.201, 4.316, 19.99], [0.992, 2.876, 18.156], [8.195, 8.084, 18.108], [6.458, 9.752, 23.28], [6.463, 4.506, 23.281], [1.449, 3.753, 16.453], [6.343, 0.108, 19.573], [6.459, 8.279, 21.888], [1.091, 6.864, 20.09], [1.209, 1.917, 22.182], [9.817, 9.342, 18.084], [1.209, 8.608, 23.703], [8.208, 0.55, 23.658], [4.745, 7.95, 18.007], [9.906, 0.209, 19.558], [9.958, 9.753, 23.281], [2.961, 3.029, 21.897], [9.96, 3.029, 21.895], [8.207, 8.609, 23.7], [4.714, 3.359, 23.708], [1.154, 1.666, 20.028], [4.507, 9.648, 19.406], [4.737, 6.834, 20.018], [6.39, 9.393, 17.604], [4.707, 0.55, 23.653], [9.96, 8.279, 21.891], [2.96, 8.28, 21.891], [2.923, 1.914, 18.085], [8.21, 7.167, 22.176], [2.898, 5.732, 19.649], [6.556, 1.568, 18.245], [4.709, 7.168, 22.176], [2.961, 4.503, 23.283], [9.866, 1.601, 18.077], [1.211, 5.798, 23.651], [8.406, 7.735, 16.117], [6.448, 5.499, 19.565], [7.757, 7.677, 13.58], [4.366, 4.394, 19.197], [0.958, 8.099, 18.231], [2.842, 7.144, 18.252], [8.211, 3.36, 23.708], [8.289, 1.574, 20.124], [9.958, 5.75, 21.696], [6.485, 6.864, 18.148], [8.21, 1.916, 22.183], [4.62, 7.092, 16.289], [1.21, 3.357, 23.711], [2.953, 0.501, 21.696], [7.039, 3.333, 15.153], [2.96, 5.752, 21.697], [9.956, 0.501, 21.698], [2.943, 0.503, 19.606], [4.71, 8.607, 23.704], [6.457, 0.501, 21.697], [8.168, 2.871, 18.594], [4.72, 1.694, 20.008], [1.207, 0.549, 23.655], [6.462, 5.751, 21.693], [6.463, 3.03, 21.894], [2.959, 9.754, 23.281], [6.56, 4.047, 18.067], [9.131, 9.781, 14.582], [3.879, 6.469, 11.055], [1.204, 8.438, 13.675], [4.419, 3.514, 16.053], [3.903, 6.901, 14.764], [2.531, 9.452, 15.587], [6.726, 4.635, 12.214], [5.575, 10.057, 16.129], [2.766, 5.609, 14.632], [3.888, 9.744, 16.629], [9.248, 3.962, 15.054], [9.986, 1.828, 14.762], [2.789, 4.051, 15.418], [1.408, 9.698, 19.434], [5.159, 5.422, 11.942], [1.482, 5.305, 12.389], [9.917, 6.771, 18.049], [1.188, 10.166, 14.258], [1.299, 4.42, 19.397]]}, "structure_after_r2SCAN": {"cell_angstrom": [10.5, 10.5, 29.0], "elements": "O O O O O O O O O O Si O O Si O Si O Si Si Si O O Si O Si Si O O O O O O O O O Si Si Si Si O O O O Si Si Si Si O O O O O O Si O Si Si Si O Si Si O O O Si O O O O O O O Hf O O Hf O O O Hf Hf O Hf O Hf Hf Hf Hf O Hf O O Hf O O O Hf Hf Hf O O O O O O O O O O O O Hf Hf O Hf Hf O O O Hf O O Hf O O O O O Hf O O O O O O Hf O O Hf O O O O Hf O O O Al O Al Al O Al O O Ac O Al O Al Ac O O O", "tags": "00000010100110011001011100111000000101111111001101010010101110101011111111121122221111221121212211222221111222121122121111112121212212212211222211111111111111111111", "positions_angstrom": [[5.554, 1.892, 6.266], [6.562, 4.452, 5.757], [10.26, 9.547, 7.703], [0.335, 1.472, 8.822], [4.855, 10.169, 7.63], [3.696, 0.195, 5.289], [7.758, 2.196, 11.537], [0.95, 10.071, 5.376], [5.068, 0.862, 15.58], [6.982, 8.707, 7.731], [5.445, 3.518, 6.56], [0.46, 8.83, 16.71], [2.87, 9.493, 10.973], [2.313, 3.588, 6.193], [0.058, 5.784, 7.968], [4.28, 6.311, 9.441], [3.23, 4.09, 12.214], [0.138, 5.9, 6.354], [1.889, 1.726, 8.425], [5.863, 9.825, 11.448], [4.656, 7.613, 8.535], [2.972, 5.636, 8.647], [8.318, 8.097, 14.724], [7.91, 4.244, 10.105], [2.177, 0.62, 5.75], [10.296, 10.442, 9.032], [2.135, 8.001, 14.519], [9.732, 7.365, 14.239], [4.535, 2.766, 13.926], [8.821, 9.131, 5.672], [3.919, 3.954, 6.102], [5.776, 3.847, 8.15], [0.394, 7.495, 6.004], [2.238, 0.575, 7.358], [6.264, 9.827, 5.49], [4.98, 2.457, 15.48], [7.304, 8.705, 6.118], [3.289, 0.582, 11.008], [1.375, 5.919, 9.048], [0.977, 7.8, 12.025], [8.869, 0.32, 9.836], [4.598, 6.416, 13.647], [5.763, 5.636, 9.694], [3.111, 2.725, 13.104], [7.601, 5.665, 6.2], [6.919, 4.729, 8.954], [8.448, 0.74, 11.357], [4.875, 0.601, 11.332], [7.612, 5.646, 7.822], [2.707, 1.393, 12.278], [9.173, 5.46, 5.753], [9.672, 0.582, 12.433], [2.057, 3.175, 7.741], [10.387, 9.056, 6.16], [0.538, 9.707, 10.221], [5.102, 0.3, 6.146], [5.578, 7.795, 13.699], [5.566, 8.991, 8.496], [1.543, 7.5, 9.489], [9.678, 0.313, 14.048], [7.626, 3.818, 11.678], [7.103, 7.134, 5.663], [5.296, 8.629, 12.356], [1.957, 2.213, 5.327], [1.548, 8.562, 10.686], [1.336, 4.87, 5.843], [6.004, 9.321, 9.958], [8.807, 4.27, 12.736], [1.81, 2.853, 14.069], [0.909, 5.024, 10.281], [2.857, 1.432, 9.697], [7.323, -0.271, 11.94], [3.707, 2.716, 18.411], [8.656, 4.049, 17.957], [7.224, 6.829, 20.22], [0.148, 7.107, 22.38], [7.017, 9.548, 19.861], [5.078, 8.616, 14.953], [7.148, 5.741, 23.856], [8.898, 4.442, 23.485], [3.65, 1.858, 22.383], [3.65, 5.738, 23.852], [8.891, 5.46, 19.721], [7.248, 4.282, 20.09], [0.003, 2.826, 18.372], [7.248, 8.124, 18.176], [5.396, 9.691, 23.482], [5.401, 4.445, 23.483], [0.609, 3.571, 16.598], [5.349, 0.111, 19.701], [5.396, 8.218, 22.09], [0.022, 6.858, 20.29], [0.147, 1.856, 22.384], [8.833, 9.388, 18.276], [0.147, 8.547, 23.905], [7.146, 0.489, 23.859], [3.79, 7.859, 18.124], [8.844, 0.222, 19.746], [8.896, 9.692, 23.483], [1.899, 2.968, 22.098], [8.898, 2.968, 22.097], [7.145, 8.548, 23.902], [3.651, 3.298, 23.909], [0.108, 1.646, 20.232], [3.515, 9.61, 19.539], [3.734, 6.698, 20.179], [5.497, 9.315, 17.741], [3.644, 0.489, 23.855], [8.898, 8.218, 22.093], [1.898, 8.219, 22.093], [1.839, 1.681, 18.271], [7.147, 7.106, 22.378], [1.802, 5.764, 19.84], [5.432, 1.508, 18.268], [3.647, 7.107, 22.378], [1.899, 4.442, 23.485], [8.846, 1.601, 18.268], [0.149, 5.737, 23.853], [7.739, 7.929, 16.225], [5.571, 5.59, 19.818], [7.155, 7.421, 13.769], [2.806, 4.245, 19.184], [-0.046, 8.134, 18.411], [1.834, 7.219, 18.472], [7.149, 3.299, 23.909], [7.143, 1.583, 20.236], [8.895, 5.689, 21.897], [5.589, 6.855, 18.315], [7.148, 1.856, 22.385], [3.666, 6.78, 16.554], [0.147, 3.296, 23.912], [1.89, 0.44, 21.898], [6.37, 3.156, 16.018], [1.898, 5.691, 21.898], [8.894, 0.44, 21.9], [1.902, 0.371, 19.82], [3.648, 8.546, 23.906], [5.395, 0.44, 21.898], [7.06, 2.88, 18.625], [3.672, 1.629, 20.238], [0.145, 0.488, 23.857], [5.4, 5.69, 21.895], [5.401, 2.969, 22.096], [1.896, 9.694, 23.483], [5.319, 4.016, 18.576], [8.562, 9.68, 14.413], [3.866, 6.387, 11.01], [0.621, 8.282, 13.653], [3.593, 3.057, 16.331], [3.215, 6.627, 14.913], [1.742, 9.28, 15.706], [6.189, 4.403, 12.156], [4.813, 9.806, 16.162], [2.125, 5.29, 14.758], [3.139, 9.552, 16.696], [8.608, 3.737, 15.276], [9.45, 1.646, 14.876], [2.024, 3.743, 15.571], [0.332, 9.641, 19.742], [4.623, 5.237, 12.133], [0.754, 5.056, 12.462], [8.923, 6.78, 18.232], [0.645, 9.993, 14.296], [0.179, 4.414, 19.586]]}, "run_times": ["melt and quench of 2 cells with the learned potential PET-MAD, 64 runs (164 atoms): 2,962 to 7,570 s each on 4 vCPUs (AMD EPYC).", "r²SCAN relaxation, 128 runs (164 atoms): 256 to 1,338 s each on 16 vCPUs (AMD EPYC, Intel Xeon).", "HSE06 single point, 4 runs (164 atoms): 573 to 1,251 s each on 16 vCPUs (AMD EPYC, Intel Xeon)."]}